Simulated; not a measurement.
{"formula": "YFe2BC", "space_group": "Cmcm", "property": "altermagnetism and spin splitting", "method": {"name": "r²SCAN", "program": "dft", "known_error": "Its classing of a given order agreed with a second analysis for all 137 antiferromagnets in our tests, so it is as sure as the calculated order and structure."}, "notes": ["The remaining notes are on the crystal's structure and ground state.", "r²SCAN puts the magnetic metals Cr, Fe and Co too low in energy beside many of their compounds, so one that has been made can seem unstable, most of all where that element is among its competing phases.", "r²SCAN can give a metal moments that are too large, or that the real one lacks, and can choose the wrong order."], "values": {"is_altermagnet": false, "largest_spin_moment_within_a_sphere_μB": 1.98, "best_other_order_less_best_altermagnet_meV_per_magnetic_atom": -162}, "structure": {"cell": {"a": 3.454, "b": 10.21, "c": 6.761}, "sites": [["Y", "4c", 0, 0.4565, 0.25], ["Fe", "8f", 0, 0.1754, 0.0627], ["B", "4c", 0, 0.732, 0.25], ["C", "4a", 0, 0, 0]], "relaxed_in": "r²SCAN", "starting_structure": "a calculated one from the Alexandria database"}, "ground_state": {"method": "r²SCAN", "program": "dft", "energy_above_hull_meV_per_atom": 101, "magnetic_order": "antiferromagnetic"}, "notes_on_the_results": {"notes": ["In the calculated order, spins are parallel out to 3.45 Å, and opposed in all of the Fe–Fe pairs at 3.68 Å and in none at 4.09 Å. The real crystal's pattern can be another.", "It isn't an altermagnet, since a translation takes one spin's atoms to the other's, which makes the two spins' bands the same at every k-point. Of the orders that were searched, the best altermagnet lies 162 meV per Fe higher. That compares the best order of each sort on the structure and k-points of the search's rougher runs, and so leaves out what each gains by relaxing."]}}